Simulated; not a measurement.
{"formula": "Sr2CaSn6", "space_group": "C2/m", "property": "relaxed structure and formation energy", "method": {"name": "r²SCAN", "program": "dft", "known_error": "On alloys and other crystals with few anions or none in our tests, it missed measured formation enthalpies by 0.05 eV per atom and volumes by 1.5% on average. Its competing phases and elements may have used any of our builds. Put on one zero, their energies agreed within 0.13 meV per atom in nine of ten, but about one magnetic run in fifty ended in another state."}, "notes": ["The values with spin–orbit coupling rest on a further run, with no atom moved. All the others leave it out.", "The hull is built from a list of measured and predicted phases of these elements, in the same method. Most of those were relaxed by a learned potential and then loosely by DFT, which in a few left the potential's cell as it was.", "The states at the Fermi level are averaged over about 0.1 eV.", "A label such as Sn1 counts that element's sites, in the structure's order.", "The formation energy is relative to fcc Sr (ferromagnetic in r²SCAN, unlike the real metal; the moments lower that metal by about 8 meV per Sr atom), fcc Ca and grey Sn.", "Our list of phases has no other structure of this formula, so none was compared.", "r²SCAN puts grey tin, the reference for Sn, about 0.1 eV per atom too far below white tin, the metal (against the real difference in Mehl et al., arXiv:2010.07168). So a metal's formation energy can be about 0.1 eV too high for each Sn atom, as our fit to measured intermetallics also finds, with a wide scatter. That changes its energy above the hull only where elemental Sn is a competing phase."], "values": {"formation_energy_eV_per_atom": -0.462, "energy_above_hull_meV_per_atom": 123, "cohesive_energy_eV_per_atom": 3.27, "band_gap_eV": 0.0, "states_at_fermi_level_per_eV_per_atom": 0.41, "unenhanced_sommerfeld_coefficient_mJ_per_K2_per_mol_of_atoms": 0.97, "density_g_per_cm3": 5.51, "volume_Å3_per_atom": 31.06, "magnetic_order": "none", "formation_energy_with_spin_orbit_eV_per_atom": -0.463, "band_gap_with_spin_orbit_eV": 0.0, "states_at_fermi_level_with_spin_orbit_per_eV_per_atom": 0.42, "dimensions_of_bonding": 3, "is_polar": false, "nearest_neighbours_Å": {"Sn–Sn": 2.91, "Ca–Sn": 3.17, "Sr–Sn": 3.52}, "neighbours": {"Sr": "12 Sn at 3.52 to 4.17 Å and 2 Ca at 4.17 Å", "Ca": "6 Sn (4 at 3.17 and 2 at 3.19 Å) and 4 Sr at 4.17 Å", "Sn1": "4 Sn (2 at 3.01 and 2 at 3.11 Å), 1 Ca at 3.19 Å and 3 Sr (1 at 3.58 and 2 at 3.59 Å) [1 more Sr at 4.17 Å]", "Sn2": "4 Sn (3 at 2.91 to 3.11 and 1 at 3.63 Å), 1 Ca at 3.17 Å and 4 Sr at 3.52 to 3.82 Å"}, "lowest_mixture_of_other_formulas": [{"formula": "SrSn2", "space_group": "P6_3mc", "share_of_atoms": 0.667, "formation_energy_eV_per_atom": -0.604, "structure_is_by_analogy": true}, {"formula": "CaSn2", "space_group": "R-3m", "share_of_atoms": 0.333, "formation_energy_eV_per_atom": -0.548, "structure_is_by_analogy": true}], "energy_above_that_mixture_meV_per_atom": 123}, "structure": {"cell": {"a": 12.6, "b": 6.861, "c": 6.512, "beta": 96.62}, "sites": [["Sr", "4i", 0.3419, 0, 0.1648], ["Ca", "2a", 0, 0, 0], ["Sn", "4i", 0.1745, 0, 0.6811], ["Sn", "8j", 0.1095, 0.2877, 0.3415]], "relaxed_in": "r²SCAN", "before_relaxation": {"source": "a calculated one from the Alexandria database", "space_group": "C2/m", "cell": {"a": 12.376, "b": 6.938, "c": 6.608, "beta": 96.63}, "sites": [["Sr", "4i", 0.3397, 0, 0.1684], ["Ca", "2a", 0, 0, 0], ["Sn", "4i", 0.1722, 0, 0.682], ["Sn", "8j", 0.107, 0.2855, 0.3422]]}}, "notes_on_the_results": {"notes": ["DFT reaches this structure both by itself and after a learned potential has taken the relaxation's first steps. No distortion of lower symmetry was looked for, except any that an order of spins or orbitals brings, so the crystal may be unstable against one.", "No moments survive from a start with parallel spins."]}, "run_times": {"relaxation_and_ground_state": ["The learned potential PET-MAD, first guess at the structure, which DFT may not use (9 atoms): 10 s on 4 vCPUs (AMD EPYC).", "r²SCAN single point, 3 runs (9 atoms): from 7 s (120 k-points, light settings) to 29 s (48 k-points, spin-polarised) on 4 vCPUs, summing to 55 s.", "r²SCAN single point, 2 runs (9 atoms): 9 s (120 k-points, spin-polarised, light settings) and 14 s (336 k-points) on 16 vCPUs (Intel Xeon).", "r²SCAN relaxation (9 atoms, 135 k-points, 8 steps): 30 s on 16 vCPUs (Intel Xeon).", "r²SCAN relaxation (9 atoms, 50 k-points, 6 steps): 12 s on 4 vCPUs (AMD EPYC).", "r²SCAN single point with band energies (9 atoms, 180 k-points, bands at 216 k-points): 16 s on 16 vCPUs (Intel Xeon).", "r²SCAN single point with density of states (9 atoms, 72 k-points, 576-point k-mesh for the density of states): 17 s on 16 vCPUs (Intel Xeon).", "r²SCAN+SOC single point with density of states (9 atoms, 72 k-points, 576-point k-mesh for the density of states): 79 s on 16 vCPUs (Intel Xeon).", "Together these used 49 vCPU-minutes."]}}